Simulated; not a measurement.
{"formula": "Zn2MnSbO6", "space_group": "P1", "property": "Mössbauer parameters", "of": {"nucleus": "121Sb"}, "method": {"name": "r²SCAN", "program": "dft", "known_error": "In our tests its isomer shifts missed 16 measured ones by 0.5 mm/s on average, and its quadrupole couplings missed 83 measured ones of various elements, three of them Sb's, by 10% in the median."}, "notes": ["The parameters are for atoms at rest. Velocities are for the γ ray of 37.13 keV. They are calculated without the U, on the structure and in the magnetic order that r²SCAN+U gave. The coupling is eQVzz, for the ground level's tabulated quadrupole moment Q of −543 mb (Stone, IAEA, INDC(NDS)-0833, 2021).", "The hyperfine field rests on the calculated magnetic order, leaves out its orbital and dipolar parts, and isn't given as a value. At Sb in Pd₂MnSb it was 15% too large (Phys. Rev. C 13, OSTI 7362589).", "The isomer shift is against InSb, from the density at the nucleus by a straight line that is fitted to the measured shifts of 16 sites. In our tests that line put InSb itself at +0.47 mm/s, and not at zero. How well it ranks similar crystals hasn't been tested.", "Spin–orbit coupling is left out, which can move the gradients at and beside Sb. In our tests it moved some heavy elements' by next to nothing, and Bi's in Bi₂Se₃ by over half.", "The gradients are those of the magnetic state, whose order, uneven filling of the orbitals or slight distortion can give a site a gradient or an asymmetry that the structure's symmetry forbids.", "The remaining notes are on the crystal's structure and ground state.", "In our tests on oxides, the gap in r²SCAN with a U missed measured ones by 0.5 eV on average, and was about as often too wide as too narrow.", "r²SCAN+U can choose the wrong magnetic order, or give one to a crystal that really has none."], "caution": "The crystal's structure or ground state is in some doubt; see the notes after the results.", "structure": {"cell": {"a": 5.074, "b": 5.203, "c": 5.343, "alpha": 63.14, "beta": 89.91, "gamma": 62.11}, "sites": [["Zn", "1a", 0, 0, 0], ["Zn", "1a", 0.4829, 0.0186, 0.4925], ["Mn", "1a", 0.267, 0.4602, 0.8409], ["Sb", "1a", 0.7694, 0.4551, 0.3479], ["O", "1a", 0.046, 0.2935, 0.1195], ["O", "1a", 0.1568, 0.2933, 0.6281], ["O", "1a", 0.3894, 0.5625, 0.1153], ["O", "1a", 0.5261, 0.5789, 0.6158], ["O", "1a", 0.6765, 0.9191, 0.1515], ["O", "1a", 0.8644, 0.9902, 0.6202]], "relaxed_in": "r²SCAN+U (U = 1.7 eV on Mn)", "starting_structure": "a calculated one from the Alexandria database"}, "values": {"sites": {"Sb": {"isomer_shift_mm_per_s": 7.67, "quadrupole_coupling_mm_per_s": 3.91, "Vzz_1e21_V_per_m2": -8.92, "asymmetry": 0.11, "Vzz_axis": "towards a neighbouring O", "contact_hyperfine_field_T": null}}}, "ground_state": {"method": "r²SCAN+U", "program": "dft", "energy_above_hull_meV_per_atom": 41, "magnetic_order": "antiferromagnetic"}, "notes_on_the_results": {"notes": ["At Sb the calculation gives a contact hyperfine field of size 1.5 T.", "By Löwdin's projections, Sb's valence shell holds 1.01 s and 1.81 p electrons, of which the p orbital along the axis of Vzz holds 0.61 electrons, and the two across it 0.60 each on average. These counts move charge from anions to cations, so they compare only between sites with like neighbours, and to about 0.03 electron. In our tests an imbalance of under 0.2 electron followed the gradient poorly. In a few test crystals an s electron was worth about −19 mm/s of shift, and a p electron +1.", "The remaining notes are on the crystal's structure and ground state.", "The electrons with a U may settle in several states, and this is the lowest that a search found in this cell."]}, "run_times": {"this_property": ["r²SCAN single point, 3 runs (20 atoms, spin-polarised): from 25 s (48 k-points) to 82 s (192 k-points) on 16 vCPUs (AMD EPYC), summing to 3.0 min.", "r²SCAN single point with electric field gradients (20 atoms, 192 k-points, spin-polarised): 86 s on 16 vCPUs (AMD EPYC).", "Together these used 71 vCPU-minutes."]}}